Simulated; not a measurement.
{"formula": "Hf3P2", "space_group": "Pnma", "property": "vacancy", "of": {"defect": "P vacancy", "site": ["P", "4c", 0.4724, 0.25, 0.8222], "charge": 0}, "method": {"name": "r²SCAN supercell, relaxed in a fixed cell", "program": "dft", "known_error": "In 25 pure metals the vacancy's energy was 0.3 eV from the measured one on average and up to 1.1 eV off; no alloy or metallic compound was checked, and of magnetic compounds only two oxides, whose O vacancies were 0.3 and 0.9 eV too high."}, "notes": ["It is in a supercell of 60 atoms that repeats every 9.8 Å.", "Its cell was run without spin, so no moment was looked for.", "In the compound the chemical potential of P is at most its element's, and wherever it is lower, the vacancy costs less by as much.", "An element's sites are numbered in the order in which the structure lists them.", "The values leave out spin–orbit coupling."], "values": {"formation_energy_with_its_atom_put_in_its_element_eV": 4.63, "the_same_with_no_atom_moved_eV": 4.79, "element_as": "black P (space group Cmce; measured enthalpies usually start from red P or else from white P, which lies higher)", "change_of_net_moment_muB": null}, "structure": {"cell": {"a": 10.174, "b": 3.583, "c": 9.823}, "sites": [["Hf", "4c", 0.0454, 0.25, 0.1269], ["Hf", "4c", 0.216, 0.25, 0.7983], ["Hf", "4c", 0.3745, 0.25, 0.0659], ["P", "4c", 0.307, 0.25, 0.5015], ["P", "4c", 0.4724, 0.25, 0.8222]], "relaxed_in": "r²SCAN", "starting_structure": "a measured one from the Crystallography Open Database"}, "ground_state": {"method": "r²SCAN", "program": "dft", "energy_above_hull_meV_per_atom": 0, "magnetic_order": "none"}, "notes_on_the_results": {"notes": ["Of the sites that DFT relaxed, the cheapest is P2.", "Relaxing moves the nearest atoms: 7 Hf by between 0.17 Å inwards and 0.06 Å outwards.", "A learned potential (PET-OMat) gave DFT its first guesses, and found no other low minimum by pushing the atoms around this vacancy. Also relaxed: P1, 0.01 eV higher (its largest move is Hf's 0.09 Å)."]}, "run_times": {"this_property": ["The learned potential PET-OMat, relaxations of a supercell with a vacancy (59 atoms, 2 defect positions): 36 s on 16 vCPUs (AMD EPYC).", "r²SCAN relaxation in a fixed cell, 3 runs (3×3×3 k-mesh): from 1.7 min (60 atoms, 4 steps) to 2.2 min (59 atoms, 5 steps) on 16 vCPUs (AMD EPYC), summing to 5.9 min.", "r²SCAN single point, 5 runs: from 28 s (20 atoms, 384 k-points) to 5.4 min (59 atoms, 128 k-points) on 16 vCPUs (AMD EPYC), summing to 13 min.", "r²SCAN single point (20 atoms, 81 k-points): 22 s on 4 vCPUs (AMD EPYC).", "Together these used 5.1 vCPU-hours.", "Its runs, timed or not, include those on the perfect crystal, but not any shared ones behind its element's energy."]}}